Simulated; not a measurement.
{"formula": "LiGaAs2O7", "space_group": "C2", "property": "piezoelectric response", "method": {"name": "r²SCAN, from the Berry phases and stresses of strained cells, the Born charges and the vibrations at Γ, at 0 K", "program": "dft", "known_error": "In our tests of r²SCAN on three crystals like wurtzite, d₃₃ was 2 to 20% from the measured one, and a soft crystal's coefficients, or those whose electrons' and atoms' parts largely cancel, can be much further off."}, "notes": ["The coefficients are the independent ones of one domain, in Voigt's notation, with x along a and y in the plane of a and b. e is for a held strain, and d for a free crystal. Both change sign in the inverted crystal.", "The remaining notes are on the crystal's structure and ground state.", "The gap in r²SCAN is typically 20 to 30% too narrow, by our tests."], "caution": "Some of these results are doubtful; see the notes after them.", "values": {"largest_longitudinal_e_C_per_m2": null, "largest_longitudinal_d_pC_per_N": null, "largest_shear_d_pC_per_N": null, "size_of_hydrostatic_d_pC_per_N": null, "largest_longitudinal_g_mV_m_per_N": null, "largest_thickness_coupling_k2_percent": null, "largest_shear_thickness_coupling_k2_percent": null, "largest_clamped_film_e31f_C_per_m2": null, "largest_harvesting_figure_GPa": null, "e_C_per_m2": null, "d_pC_per_N": null}, "structure": {"cell": {"a": 6.654, "b": 8.191, "c": 4.703, "beta": 104.17}, "sites": [["Li", "2a", 0, 0, 0], ["Ga", "2a", 0, 0.3752, 0], ["As", "4c", 0.2151, 0.7152, 0.4065], ["O", "2b", 0, 0.8014, 0.5], ["O", "4c", 0.1067, 0.1946, 0.2736], ["O", "4c", 0.1631, 0.5308, 0.2633], ["O", "4c", 0.25, 0.3578, 0.8336]], "relaxed_in": "r²SCAN", "starting_structure": "a calculated one from the Materials Project"}, "ground_state": {"method": "r²SCAN", "program": "dft", "energy_above_hull_meV_per_atom": 0, "magnetic_order": "none"}, "notes_on_the_results": {"notes": ["No reliable coefficients were found. With the atoms free, the lowest eigenvalue of the elastic constants, which counts a shear's constant twice, is −29.0 GPa. That rests on the vibration at 36 cm⁻¹, a small error in which would change it greatly, so the calculation can't tell whether the crystal is mechanically stable. The lowest eigenvalue belongs to a strain in the proportions ε₄ = 1, ε₆ = −0.7, with x along a and y in the plane of a and b. What the strained cells gave in r²SCAN follows. Those numbers are for a cell that is held in this shape, and don't count as results. Elastic constants, with the atoms free and no field: C₁₁ = 174, C₁₂ = 72.0, C₁₃ = 94.3, C₂₂ = 175, C₂₃ = 87.2, C₃₃ = 229, C₄₄ = 5.8, C₅₅ = 62.0, C₆₆ = 32.6, C₁₅ = −4.2, C₂₅ = 0.3, C₃₅ = 6.2 and C₄₆ = 30.9 GPa. Piezoelectric stress coefficients, with x along a and y in the plane of a and b: e₁₄ = −2.51, e₁₆ = 1.14, e₂₁ = 0.17, e₂₂ = −0.62, e₂₃ = −0.19, e₂₅ = −0.36, e₃₄ = 3.83 and e₃₆ = −1.82 C/m².", "The lowest vibration at Γ, at 36 cm⁻¹, is too near zero to tell whether the crystal would distort."]}, "run_times": {"this_property": ["r²SCAN DFPT Γ-point phonons, permittivity and Born charges with their ground state (11 atoms, 80 k-points, further k-points of its own for the field's response): 22 s on 16 vCPUs (AMD EPYC).", "r²SCAN single point with Berry-phase polarisation, 9 runs (11 atoms, 150 k-points): 14 to 21 s each on 4 vCPUs (AMD EPYC), summing to 2.5 min.", "Together these used 16 vCPU-minutes."]}}